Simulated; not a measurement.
{"material": "amorphous Si₅₉P₂₅Al₁₆ oxide", "family": "silicate glasses and oxynitrides", "design": {"base": "Si", "second": "P", "second_percent": 25, "third": "Al", "third_percent": 16, "fourth": null, "fourth_percent": 0, "nitrogen": 0}, "nominal_atomic_percent": {"Al": 5.25, "O": 67.16, "P": 8.21, "Si": 19.38}, "method": "One cell of this glass, which learned potentials quenched from the melt and DFT then relaxed. One cell's values scatter about the glass's. Springs kept the hot anions from pairing. So fast a quench leaves more disorder than a real glass has, and the composition may really crystallise or unmix. VASP then calculated the cells in r²SCAN+rVV10 at one k-point, without spin. A cell counts as relaxed if no force is over 0.15 eV/Å. A learned potential proposes how the ions follow a strain or a field, and directions in which it slides are pinned. That can leave one cell's modulus a fifth too high. The moduli are Voigt's averages, an upper bound. Neighbours are counted within 1.32 times the cation's usual distance to its three nearest anions, and their means are over the cations. The mean bond length averages each kind of bond's median. The formation energy is from the elements' crystals and molecules, whose runs had their own cutoff and k-meshes, with no correction. The electrons' responses are plain r²SCAN's. The spectrum is of independent electrons on a finer mesh, with the empty bands raised by HSE06's shift. Tauc's line is fitted where α is 30,000 to 200,000 per cm, and no gap is given where it ends well below the cells' lowest transitions. The index is at 633 nm, from ε∞ in a finite field, with that spectrum's dispersion.", "check_against_measurements": {"summary": "Against measurements on dense films and bulk glasses of oxides and oxynitrides, this method's mean error, and its root-mean-square error in a change, were: density 1% low and 5% (45 cases); Young's modulus 18% low and 21% (29 cases); index 1% high and 3% (34 cases); dielectric constant κ 3% low and 37% (76 cases); Tauc gap 13% low and 23% (31 cases, and 1 with no value). Over amorphous materials of all sorts, they were 1% high and 2% for 50 bond lengths, and 1% high and 13% for 53 coordination numbers. No formation energy or thermal conductivity was compared.", "properties": {"density": {"bar": "met", "least_change_taken_as_resolved": "12%"}, "Young's modulus": {"bar": "missed, with an error in a change of 21% (23% among films), against a bar of 11% and 64% for predicting no change", "least_change_taken_as_resolved": "26%"}, "refractive index": {"bar": "missed, with an error in a change of 4.1% among films, against a bar of 3.5% and 19% for predicting no change", "least_change_taken_as_resolved": "7%"}, "dielectric constant κ": {"bar": "missed, with an error in a change of 37% (45% among films), against a bar of 15% and 90% for predicting no change", "least_change_taken_as_resolved": "57%"}, "Tauc gap": {"bar": "missed, with an error in a change of 23%, against a bar of 9% and 39% for predicting no change", "least_change_taken_as_resolved": "26%"}, "mean bond length": {"bar": "missed, with an error in a change of 2.7% among films, against a bar of 2% and 22% for predicting no change", "least_change_taken_as_resolved": "4%"}, "mean coordination number": {"bar": "missed, with an error in a change of 13% (15% among films), against a bar of 10% and 69% for predicting no change", "least_change_taken_as_resolved": "17%"}}}, "atoms_in_the_cell": {"Al": 6, "O": 69, "P": 8, "Si": 20}, "density_g_per_cm3": 2.34, "youngs_modulus_gpa": 71.133, "mean_coordination": 4.059, "mean_bond_length_angstrom": 1.631, "formation_energy_ev_per_atom": -2.845, "static_dielectric_constant": 4.143, "refractive_index": 1.486, "tauc_gap_ev": 7.358, "bulk_modulus_gpa": 38.753, "shear_modulus_gpa": 29.786, "electronic_dielectric_constant": 2.185, "hse06_gap_between_levels_at_gamma_ev": 6.428, "failures": [], "structure_from_the_learned_potential": {"cubic_cell_side_angstrom": 11.381, "positions_angstrom": {"Al": [[7.073, 0.479, 8.041], [6.003, 7.926, 2.341], [8.417, 8.033, 0.889], [1.657, 2.191, 7.119], [7.466, 2.777, 5.006], [11.166, 9.761, 3.903]], "O": [[0.836, 5.863, 5.852], [1.897, 7.844, 1.52], [8.979, 7.016, 10.713], [7.189, 1.782, 3.528], [1.138, 3.124, 8.519], [5.982, 6.321, 3.112], [11.226, 0.512, 1.198], [3.544, 11.285, 9.756], [0.874, 9.653, 0.14], [5.401, 3.817, 11.017], [7.622, 8.692, 2.387], [1.093, 10.277, 2.798], [3.498, 10.233, 4.714], [7.604, 11.217, 1.978], [6.895, 8.577, 9.671], [2.449, 3.51, 1.885], [8.246, 0.182, 6.78], [9.091, 4.7, 8.941], [3.391, 5.053, 9.899], [2.839, 0.971, 7.442], [6.902, 4.576, 7.483], [8.056, 3.536, 11.064], [9.032, 1.876, 1.802], [5.396, 0.075, 7.832], [0.041, 7.122, 11.083], [6.826, 5.909, 9.691], [4.397, 8.228, 1.547], [7.724, 10.915, 9.427], [1.754, 8.184, 6.588], [6.644, 1.904, 1.09], [4.756, 7.245, 10.405], [10.804, 1.466, 3.714], [4.708, 4.134, 3.168], [3.413, 2.363, 10.564], [0.862, 5.382, 1.601], [3.458, 9.713, 7.802], [10.687, 7.569, 7.092], [4.772, 3.348, 8.433], [0.138, 3.822, 4.627], [6.978, 4.346, 4.251], [9.171, 2.772, 5.307], [6.776, 4.41, 1.764], [8.548, 8.979, 6.342], [4.289, 8.09, 5.849], [5.473, 8.834, 3.798], [10.374, 10.564, 5.288], [2.325, 4.996, 4.106], [1.183, 3.655, 11.106], [11.327, 3.062, 1.773], [9.243, 8.976, 8.863], [7.113, 2.137, 8.611], [2.292, 7.585, 10.274], [0.202, 1.77, 6.243], [0.088, 8.142, 4.548], [2.154, 3.667, 6.146], [9.837, 9.845, 2.713], [10.376, 2.673, 10.112], [3.463, 6.015, 2.001], [8.601, 9.501, 11.266], [7.871, 10.509, 4.433], [3.132, 7.877, 3.684], [10.197, 4.946, 11.334], [3.554, 7.02, 8.077], [9.722, 6.952, 1.572], [6.745, 7.353, 0.643], [6.225, 2.508, 6.177], [8.241, 6.811, 7.65], [2.46, 0.256, 0.8], [1.155, 1.136, 10.19]], "P": [[8.137, 9.532, 9.812], [7.616, 1.348, 2.162], [1.345, 4.555, 5.245], [6.135, 4.83, 3.119], [10.115, 6.47, 0.172], [1.054, 3.983, 1.218], [4.159, 8.95, 4.544], [3.223, 7.542, 2.186]], "Si": [[8.841, 10.487, 5.769], [6.224, 3.094, 7.679], [8.297, 10.055, 2.978], [7.775, 5.508, 8.432], [10.637, 1.639, 2.143], [9.395, 3.919, 10.294], [0.612, 2.624, 9.909], [4.199, 3.622, 9.915], [3.473, 6.662, 9.641], [9.207, 8.07, 7.46], [3.254, 8.303, 7.123], [3.19, 4.635, 2.802], [1.289, 8.112, 0.014], [0.458, 7.507, 5.947], [10.701, 2.377, 5.085], [6.335, 7.234, 10.445], [6.686, 3.429, 0.455], [2.698, 0.886, 10.681], [1.103, 10.833, 1.304], [3.837, 11.273, 8.118]]}}, "structure_relaxed_by_dft": {"cubic_cell_side_angstrom": 11.378, "positions_angstrom": {"Al": [[7.084, 0.485, 8.042], [6.002, 7.92, 2.335], [8.412, 8.028, 0.889], [1.658, 2.205, 7.132], [7.458, 2.773, 4.999], [11.165, 9.747, 3.895]], "O": [[0.847, 5.862, 5.842], [1.904, 7.837, 1.512], [8.972, 7.011, 10.716], [7.198, 1.78, 3.527], [1.159, 3.135, 8.533], [5.981, 6.313, 3.102], [11.231, 0.517, 1.205], [3.547, 11.277, 9.76], [0.885, 9.656, 0.135], [5.393, 3.814, 11.019], [7.616, 8.688, 2.383], [1.096, 10.264, 2.801], [3.495, 10.224, 4.687], [7.596, 11.21, 1.982], [6.902, 8.575, 9.672], [2.43, 3.506, 1.89], [8.25, 0.197, 6.774], [9.078, 4.695, 8.93], [3.387, 5.051, 9.894], [2.843, 0.986, 7.457], [6.878, 4.58, 7.479], [8.053, 3.536, 11.064], [9.027, 1.864, 1.805], [5.404, 0.088, 7.842], [0.021, 7.132, 11.103], [6.82, 5.905, 9.692], [4.396, 8.211, 1.539], [7.733, 10.903, 9.412], [1.748, 8.19, 6.577], [6.644, 1.899, 1.093], [4.744, 7.254, 10.383], [10.812, 1.473, 3.72], [4.719, 4.129, 3.153], [3.404, 2.365, 10.571], [0.848, 5.384, 1.597], [3.46, 9.717, 7.787], [10.683, 7.559, 7.084], [4.765, 3.331, 8.432], [0.151, 3.822, 4.626], [6.975, 4.341, 4.246], [9.164, 2.777, 5.3], [6.784, 4.405, 1.766], [8.55, 8.988, 6.347], [4.281, 8.089, 5.834], [5.466, 8.826, 3.789], [10.376, 10.563, 5.272], [2.342, 4.974, 4.119], [1.178, 3.654, 11.114], [11.307, 3.07, 1.765], [9.246, 8.966, 8.868], [7.116, 2.147, 8.607], [2.274, 7.563, 10.266], [0.2, 1.789, 6.262], [0.086, 8.125, 4.53], [2.146, 3.679, 6.168], [9.838, 9.839, 2.703], [10.376, 2.672, 10.109], [3.451, 6.005, 2.002], [8.604, 9.494, 11.262], [7.874, 10.509, 4.43], [3.134, 7.865, 3.673], [10.196, 4.949, 11.317], [3.547, 7.018, 8.06], [9.698, 6.927, 1.581], [6.737, 7.354, 0.639], [6.217, 2.504, 6.167], [8.234, 6.813, 7.648], [2.467, 0.257, 0.81], [1.156, 1.134, 10.197]], "P": [[8.143, 9.528, 9.811], [7.614, 1.343, 2.164], [1.35, 4.553, 5.249], [6.142, 4.827, 3.114], [10.101, 6.462, 0.18], [1.04, 3.985, 1.223], [4.154, 8.941, 4.528], [3.224, 7.53, 2.177]], "Si": [[8.844, 10.493, 5.766], [6.214, 3.091, 7.669], [8.296, 10.047, 2.975], [7.762, 5.507, 8.424], [10.632, 1.644, 2.148], [9.388, 3.915, 10.285], [0.614, 2.624, 9.915], [4.193, 3.619, 9.914], [3.462, 6.657, 9.625], [9.206, 8.068, 7.459], [3.248, 8.306, 7.11], [3.195, 4.619, 2.805], [1.282, 8.108, 0.011], [0.456, 7.502, 5.936], [10.697, 2.382, 5.091], [6.324, 7.234, 10.439], [6.681, 3.425, 0.455], [2.701, 0.884, 10.685], [1.108, 10.83, 1.31], [3.843, 11.274, 8.12]]}}, "run_times": ["melt and quench on the learned potential PET-MAD-S 1.6 (with VASP's single points, to correct its pressure), 4 runs (100 to 104 atoms): 4,002 to 9,952 s each on 4 vCPUs (AMD EPYC, Intel Xeon).", "r²SCAN+rVV10 relaxation in VASP, 6 runs (98 to 104 atoms): 297 to 533 s each on 16 vCPUs (AMD EPYC, Intel Xeon).", "melt and quench on the learned potential PET-MAD-S 1.6, 2 runs (98 to 104 atoms): 4,109 to 7,243 s each on 4 vCPUs (AMD EPYC, Intel Xeon).", "r²SCAN response to a field in VASP, 3 runs (103 to 104 atoms): 1,157 to 1,673 s each on 16 vCPUs (AMD EPYC).", "r²SCAN response to a field in VASP (again, by damped steps, as the Born charges had missed their sum rule), 2 runs (103 to 104 atoms): 1,020 to 2,982 s each on 16 vCPUs (AMD EPYC).", "r²SCAN+rVV10 force constants in VASP, 3 runs (103 to 104 atoms): 464 to 1,005 s each on 16 vCPUs (AMD EPYC).", "r²SCAN+rVV10 elastic constants in VASP, 5 runs (98 to 104 atoms): 850 to 1,082 s each on 16 vCPUs (AMD EPYC, Intel Xeon).", "HSE06 levels in VASP, 3 runs (103 to 104 atoms): 134 to 196 s each on 16 vCPUs (AMD EPYC, Intel Xeon).", "r²SCAN optical spectrum in VASP, 3 runs (103 to 104 atoms): 366 to 651 s each on 16 vCPUs (AMD EPYC, Intel Xeon)."]}